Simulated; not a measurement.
{"formula": "V6CrFe2", "space_group": "P-3m1", "property": "orbital make-up of the electronic states", "method": {"name": "r²SCAN, with Löwdin's projections of the states", "program": "our DFT code", "known_error": "In our tests on 61 crystals, our DFT code and VASP agreed within 0.05 eV on a centre and 1 point on a share nine times in ten, but another choice of orbitals often changes a share by 10 to 60% of itself, and typically moves a centre by 0.1 eV, or by 0.3 for an early metal's d and 0.7 for a metal's p."}, "notes": ["Our DFT code projects the states on free atoms' orbitals, made orthogonal by Löwdin's method, and our own script averages over energy, so counts and shares are approximate.", "A shell's centre is the mean energy of the middle 80% of its filled states, over all its element's atoms, and its marks are the means around their 10% and 90% points. Its count includes its share of the bonds, so a formally empty shell has one too.", "Energies are from the Fermi level, and states are counted down to −12 eV, or −17 for V 3d and Cr 3d. A shell may have gaps between its marks, so its centre is a mean and needn't be a level. Weight in a distant band can pull a mark far out, and the centre too.", "Densities of states are of both spins, and are converged to about 5%, except beside narrow peaks and in dips. Those at the Fermi level are averaged over about 0.1 eV, so beside a steep edge they take in its tail.", "The rest of the states lies in shells that aren't named, such as most elements' outer s, or in no orbital, as between the atoms. Most metals' empty p shells aren't projected on, so their neighbours' counts and shares take in part of that weight.", "The remaining notes are on the crystal's structure and ground state.", "r²SCAN puts the magnetic metals Cr, Fe and Co too low in energy beside many of their compounds, so one that has been made can seem unstable, most of all where that element is among its competing phases.", "r²SCAN can give a metal moments that are too large, or that the real one lacks, and can choose the wrong order."], "structure": {"cell": {"a": 4.1, "c": 7.78}, "sites": [["V", "2c", 0, 0, 0.336], ["V", "2d", "1/3", "2/3", 0.1115], ["V", "2d", "1/3", "2/3", 0.7707], ["Cr", "1a", 0, 0, 0], ["Fe", "2d", "1/3", "2/3", 0.4482]], "relaxed_in": "r²SCAN", "starting_structure": "a calculated one from the Alexandria database"}, "values": {"filled_shells": {"V 3d": {"electrons_per_atom": 4.0, "centre_eV": -1.62, "lower_mark_eV": -3.4, "upper_mark_eV": -0.3}, "Cr 3d": {"electrons_per_atom": 5.2, "centre_eV": -1.67, "lower_mark_eV": -3.1, "upper_mark_eV": -0.6}, "Fe 3d": {"electrons_per_atom": 6.8, "centre_eV": -2.47, "lower_mark_eV": -4.0, "upper_mark_eV": -0.7}}, "states_at_the_fermi_level_per_eV_per_atom": 0.8, "mean_states_per_eV_per_atom_in_ranges_from_the_fermi_level": {"−1.5 to 0 eV": 1.47, "−0.3 to 0 eV": 1.15, "0 to 0.3 eV": 0.65, "0 to 1.5 eV": 0.81}, "shares_at_the_fermi_level_percent": {"V 3d": 64, "Fe 3d": 13, "Cr 3d": 7, "the rest": 16}, "states_at_the_fermi_level_per_eV_per_atom_of_its_element": {"V 3d": 0.76, "Cr 3d": 0.48, "Fe 3d": 0.47}}, "ground_state": {"method": "r²SCAN", "program": "our DFT code", "energy_above_hull_meV_per_atom": 54, "magnetic_order": "ferrimagnetic"}, "notes_on_the_results": {"notes": ["Within 1.5 eV of the Fermi level the density of states, per eV and atom and averaged over about 0.1 eV, is highest (1.66) at −1.35 eV. Within 1.5 eV of the Fermi level it is lowest (0.58) at +0.30 eV."]}, "run_times": {"this_property": ["Our DFT code, r²SCAN single point with density of states (9 atoms, 500 k-points, 3,249-point k-mesh for the density of states, spin-polarised): 72 s on 16 vCPUs (Intel Xeon)."]}}